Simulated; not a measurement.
{"reaction": "[Ru(NH₃)(H₂O)₅]³⁺ + e⁻ ⇌ [Ru(NH₃)(H₂O)₅]²⁺", "what": "Reduction of Ru(III) with 1 × ammonia, at a net charge of +3, to Ru(II), with no proton", "ligand": {"name": "ammonia", "as_a_neutral_molecule": "NH₃", "SMILES_without_its_movable_protons,_and_with_its_donors_numbered": "[NH3:1]"}, "about": "An equilibrium in water at 25 °C and infinite dilution, of the sort that decides what wet etches, cleans and polishes dissolve and keep in solution. A complex here has one central atom, and is given in its lowest form found, with whatever number of bound waters that has. Ions and ligands are crossed to fill series, so many of these species would really precipitate, polymerise or react further, or form too slowly to be seen, and none of that is considered.", "series": ["Reduction of M(III) with 1 × ammonia, at a net charge of +3, to M(II), with no proton", "Reduction of Ru(III) with 1 × L, at a net charge of +3, to Ru(II), with no proton", "Reduction of Ru(III) with n × ammonia, at a net charge of +3, to Ru(II), with no proton", "Reduction of Ru(III) with 1 × ammonia, at a net charge of q, to Ru(II), with no proton"], "method": {"solvent": "There are two models of the water, both inside a continuum. The fuller one gives each solute 12 explicit outer waters, beyond any that are bound to its centre. The other has no outer waters. The continuum has no hydrogen bonds, and hydrates small or highly charged ions too weakly, so without outer waters a reaction that neutralises charge is often too favourable by many powers of ten.", "structures": "The learned potential OrbMol-v2, with a cheap continuum and corrections from DFT, searched the number of bound waters, the donors, the protons' places, the shape and the conformation. The lowest forms were then relaxed in B3LYP-D4 by PySCF, in C-PCM water with SMD's radii, with def2-SVP on H to F, def2-TZVP on heavier atoms (less the main groups' f functions), and diffuse functions on N, chalcogens and halogens. They were ranked by their free energy in ωB97M-V, the main method, less 8 kJ/mol for each bound water, which is our estimate of its gain from outer waters. The lowest was given outer waters, as were any close second and any likely form with one or two more bound waters, which may last only among outer ones. The lowest of those was then taken, by that method and the potential's vibrations, or by DFT's own where those were in doubt. It's used in every method. The model with no outer waters uses the form from which that cluster was begun, which needn't be its own lowest. Except under its clusters, a species is described below as it is with no outer waters.", "outer_waters": "The learned potential searched about 250 arrangements of the outer waters on that form, and B3LYP-D4 relaxed the whole of the likeliest cluster in which the solute keeps its protons and ligands. Its vibrations are from one-sided differences of DFT's forces, less the potential's estimate of their anharmonic error. A solute X has the chemical potential of X(H₂O)₁₂, less that of (H₂O)₁₂ at a twelfth of the liquid's concentration. One minimum so stands for the liquid's many arrangements. Bound waters may come off as it relaxes, which leaves more than 12 outer ones, and those further ones are subtracted at water's own chemical potential. The solute's conformation isn't searched again among the waters, so it may keep an inner hydrogen bond that they would really open. A free ligand, or an ion with only water's ligands, usually has the mean of two or three independent searches. Any CCSD(T) value with outer waters is ωB97M-V's, plus what CCSD(T) changes in the reaction without them, in which each proton is for this counted as H₃O⁺ less H₂O. There is none if a species has another form among the waters.", "free_energies": "All methods share the terms for nuclear motion: a rigid rotor with B3LYP-D4's unscaled harmonic vibrations, from differences of its forces, with Grimme's free-rotor entropy for modes under about 100 cm⁻¹. Small imaginary wavenumbers, which waters' nearly free turns often give, count as real. The terms include the spin's multiplicity and the symmetry number, which for a complex and its clusters is that of its donors on the nearest ideal polyhedron, halved if it's chiral and its ligand isn't. A linear complex has the whole molecule's, if that is larger. Other forms, conformers and orbital degeneracy aren't counted. Solutes are at 1 mol/L, and water is the pure liquid.", "energies": "Final energies are single points by PySCF, in the def2-TZVPD basis with density fitting, in SMD's continuum of water at 25 °C, with SMD18's radii for Br and I and at least 2 Å for each metal. Elements past Kr have def2's scalar-relativistic core potentials, and there is no other relativity, no spin–orbit coupling and no counterpoise correction. The second continuum is C-PCM, with 1.2 times the van der Waals radii (1.32 Å for H, and at least 2.4 Å for metals) and no surface tensions. The values in a vacuum are on the same structures. There most ions with two or more negative charges don't bind their last electrons, which only the basis holds in. Open shells are unrestricted. Several fillings of the centre's open shell were tried where its levels lie close. ", "water": "With outer waters, a water molecule's chemical potential is the step from (H₂O)₁₂ to (H₂O)₁₃, by the means of about 16 searches of each. Without them, it's that of one molecule in the continuum, at 55.34 mol/L.", "protons": "With outer waters, the proton's chemical potential is calculated, as the step from (H₂O)₁₂ to H⁺(H₂O)₁₂. Without them it isn't calculated: its hydration free energy is −1112.5 kJ/mol, which Tissandier and colleagues derived from measurements (as given by Kelly, Cramer and Truhlar, J. Phys. Chem. B 111, 408).", "electrons": "The electron is at the standard hydrogen electrode, with H₂ gas at 1 bar calculated in the same method.", "properties": "Charges, spins and Wiberg's bond orders are of ωB97M-V's orbitals in SMD, in intrinsic atomic orbitals that are built on the free atoms' Hartree–Fock orbitals. The frontier levels are that calculation's too, where the lowest empty one is often a diffuse state, and the dipole is about the centre of mass.", "tests": "Of 464 species that were searched again with twice the starts, 13 came out over 14 kJ/mol lower with outer waters, which is 2.5 powers of ten in a constant, and 13 as much higher. The largest fall was 25 kJ/mol. Of 925 searches of outer waters on ions that had several, 1 ended over 25 kJ/mol above their middle one, or the lower of two. Such a stray is left out, but wouldn't be noticed in a complex with a ligand, which nearly always has only one. In 189 reactions with no outer waters, ωB97M-V/def2-QZVPPD was 2.9 kJ/mol from the main method on average (4.2% of their free energies' mean size). In 189 reactions with no outer waters, ωB97M-V by Psi4 was 0.9 kJ/mol from the main method on average (1.3% of their free energies' mean size).", "runs": "The runs below include those on rival forms, whose warnings needn't apply to the forms that are used."}, "results": [{"model": "with 12 outer waters", "equation": "[Ru(NH₃)(H₂O)₅]³⁺ + e⁻ ⇌ [Ru(NH₃)(H₂O)₅]²⁺", "known_error": "Against 76 potentials that were measured, or follow from measured constants, ωB97M-V's values with 12 outer waters were 0.20 V off on average (34% of their mean size), with a mean error of +0.12. The other methods' average misses were: PBE0-D3(BJ) 0.19, r²SCAN-D4 0.31, CCSD(T) 0.08 (on 12). Between like-charged cases that differ only in the ion or the ligand, the 104 changes were off by 35% of their measured mean size, and 96% of the 83 of 0.2 V or more had the right sign. Within one oxidation state, the 46 changes were off by 14% of their measured mean size, and 100% of the 35 of 0.2 V or more had the right sign. The check of ωB97M-V, whose marks were 0.3 V, 50% and 85%, was passed. For the 11 with this case's charges, the mean error was +0.10, with a standard deviation of 0.11. For the 5 with this ion, the mean error was +0.05, with a standard deviation of 0.07. For the 5 with this ligand, the mean error was +0.09, with a standard deviation of 0.03.", "scatter": "Independent searches of one solute's outer waters scatter by about 6 kJ/mol, which here is a standard deviation of about 0.08 in the value.", "standard potential against the hydrogen electrode, in V": {"ωB97M-V": 0.23, "PBE0-D3(BJ)": 0.09, "r²SCAN-D4": -0.25}, "agreement": "The 3 methods differ in sign, and span 0.48, or 209% of ωB97M-V's value. They share the structures and the model of the water, whose errors aren't in that spread."}, {"model": "with no outer waters", "equation": "[Ru(NH₃)(H₂O)₅]³⁺ + e⁻ ⇌ [Ru(NH₃)(H₂O)₅]²⁺", "known_error": "Against 76 potentials that were measured, or follow from measured constants, ωB97M-V's values with no outer waters were 0.47 V off on average (83% of their mean size), with a mean error of +0.43. The other methods' average misses were: PBE0-D3(BJ) 0.36, r²SCAN-D4 0.27, LC-ωPBE-D3(BJ) 0.44, CCSD(T) 0.29 (on 12). Between like-charged cases that differ only in the ion or the ligand, the 104 changes were off by 29% of their measured mean size, and 99% of the 83 of 0.2 V or more had the right sign. Within one oxidation state, the 46 changes were off by 18% of their measured mean size, and 100% of the 35 of 0.2 V or more had the right sign. The check of ωB97M-V, whose marks were 0.3 V, 50% and 85%, was missed. For the 11 with this case's charges, the mean error was +0.71, with a standard deviation of 0.29. For the 5 with this ion, the mean error was +0.47, with a standard deviation of 0.24. For the 5 with this ligand, the mean error was +0.44, with a standard deviation of 0.12.", "standard potential against the hydrogen electrode, in V": {"ωB97M-V": 0.99, "PBE0-D3(BJ)": 0.64, "r²SCAN-D4": 0.36, "LC-ωPBE-D3(BJ)": 0.65}, "agreement": "The 4 methods agree in sign, and span 0.63, or 64% of ωB97M-V's value. They share the structures and the model of the water, whose errors aren't in that spread.", "in_another_continuum": {"ωB97M-V in C-PCM": 1.55}}], "free_energy's_parts_kJ_per_mol, with H₂ as the reductant": {"ωB97M-V energy in a vacuum": -16.6, "ωB97M-V SMD solvation": 1067.4, "the protons' cited hydration": -1112.5, "B3LYP-D4 nuclear motion, with spin and symmetry": -33.8, "total with no outer waters": -95.6, "ωB97M-V change to the model with outer waters": 73.5, "total with 12 outer waters": -22.0}, "species": [{"species": "[Ru(NH₃)(H₂O)₅]³⁺", "spin": "doublet", "spins_tried": ["doublet"], "ωB97M-V_⟨S²⟩": 0.752, "coordination_number": 6, "shape": "octahedral", "opposite_each_other": ["H₂O and H₂O", "H₂O and H₂O", "H₂O and NH₃"], "bonds_to_the_centre": [{"donor": "NH₃", "B3LYP-D4_lengths_Å": [2.078], "ωB97M-V_bond_orders": [0.5]}, {"donor": "H₂O", "B3LYP-D4_lengths_Å": [2.031, 2.032, 2.037, 2.038, 2.131], "ωB97M-V_bond_orders": [0.41, 0.41, 0.4, 0.4, 0.28]}], "ωB97M-V_charges_e": {"Ru": 1.41, "NH₃": 0.34, "H₂O, on average": 0.25}, "ωB97M-V_spin_on_the_centre": 0.93, "most_positive_proton": {"on": "O", "ωB97M-V_charge_e": 0.459, "B3LYP-D4_bond_length_Å": 0.975}, "ωB97M-V_levels_eV": {"highest filled": -10.648, "lowest empty": -1.697}, "ωB97M-V_dipole_D": 3.99, "ωB97M-V_SMD_solvation_energy_kJ_per_mol": -1954.7, "B3LYP-D4_zero_point_energy_kJ_per_mol": 444.2, "symmetry_number": 4, "searched": {"relaxations by the learned potential": 396, "constitutions ranked by DFT": 6, "forms that DFT began to relax": 10}, "B3LYP-D4_harmonic_wavenumbers_cm⁻¹": "77 102 127 157 170 172 186 197 199 205 217 240 242 265 281 384 406 422 430 449 495 496 506 513 528 617 755 782 809 818 824 858 909 1321 1582 1585 1609 1612 1616 1622 1656 3423 3524 3528 3686 3689 3692 3699 3719 3766 3767 3767 3772 3789", "B3LYP-D4_atoms_Å": "Ru 0.000 0.000 0.000; N -1.871 -0.574 -0.697; H -2.512 0.222 -0.785; H -1.823 -1.020 -1.620; H -2.323 -1.249 -0.069; O -0.405 1.940 -0.445; O 0.781 -0.312 -1.855; O 1.914 0.549 0.760; O 0.423 -1.923 0.500; O -0.727 0.329 1.876; H -0.859 2.160 -1.279; H 0.323 2.578 -0.327; H 1.678 0.031 -2.022; H 0.245 -0.123 -2.647; H 1.960 1.455 1.115; H 2.645 0.480 0.122; H 0.186 -2.639 -0.118; H 1.320 -2.105 0.837; H -1.571 -0.073 2.150; H -0.099 0.223 2.613", "its_clusters_with_outer_waters": [{"hydrogen_bonds_given_to_the_outer_waters": 11, "hydrogen_bonds_taken_from_them": 1, "ωB97M-V_charge_on_them_e": 0.91, "B3LYP-D4_bonds_to_the_centre_Å": {"NH₃": [2.086], "H₂O": [2.033, 2.036, 2.039, 2.048, 2.151]}, "ωB97M-V_chemical_potential_less_that_with_no_outer_waters_kJ_per_mol": -94.9}], "the_first_cluster's_B3LYP-D4_atoms_Å": "Ru 0.000 0.000 0.000; N -1.660 -0.615 -1.104; H -2.169 -1.359 -0.613; H -2.327 0.146 -1.259; H -1.411 -0.978 -2.028; O -0.750 1.903 0.083; O 1.019 0.552 -1.671; O 1.675 0.610 1.205; O 0.788 -1.878 -0.099; O -1.010 -0.482 1.700; H -1.195 2.207 -0.769; H -0.036 2.558 0.315; H 1.926 0.172 -1.854; H 0.520 0.625 -2.536; H 1.839 1.581 1.094; H 2.489 0.105 0.956; H 0.661 -2.361 -0.982; H 1.757 -1.880 0.110; H -1.680 -1.218 1.618; H -0.426 -0.631 2.499; O 1.446 3.253 0.804; H 1.430 3.864 1.587; H 1.936 3.715 0.107; O 3.392 -0.503 -2.227; H 4.040 0.075 -2.657; H 3.281 -1.290 -2.817; O -0.247 -5.679 -2.109; H -1.203 -5.825 -2.189; H -0.019 -6.039 -1.237; O -1.910 2.472 -2.204; H -1.429 1.939 -2.880; H -1.866 3.390 -2.512; O 0.469 -3.056 -2.395; H 0.217 -4.007 -2.288; H 1.343 -3.049 -2.851; O -2.767 -2.384 1.160; H -2.466 -3.288 1.341; H -3.643 -2.320 1.574; O 0.799 -0.511 3.616; H 1.246 -1.350 3.806; H 1.360 -0.064 2.947; O 2.905 -2.768 -3.672; H 2.822 -2.671 -4.635; H 3.564 -3.469 -3.545; O -1.061 -1.767 -4.283; H -0.561 -2.297 -3.614; H -1.985 -2.050 -4.205; O 1.373 4.911 2.949; H 0.478 5.006 3.312; H 1.905 4.590 3.696; O -0.431 0.810 -3.857; H 0.006 1.171 -4.643; H -0.718 -0.114 -4.092; O 3.375 -1.272 0.351; H 3.614 -1.035 -0.578; H 4.143 -1.711 0.747"}, {"species": "[Ru(NH₃)(H₂O)₅]²⁺", "spin": "singlet", "spins_tried": ["singlet"], "coordination_number": 6, "shape": "octahedral", "opposite_each_other": ["H₂O and H₂O", "H₂O and H₂O", "H₂O and NH₃"], "bonds_to_the_centre": [{"donor": "NH₃", "B3LYP-D4_lengths_Å": [2.099], "ωB97M-V_bond_orders": [0.44]}, {"donor": "H₂O", "B3LYP-D4_lengths_Å": [2.139, 2.142, 2.143, 2.145, 2.183], "ωB97M-V_bond_orders": [0.29, 0.29, 0.29, 0.29, 0.24]}], "ωB97M-V_charges_e": {"Ru": 0.9, "NH₃": 0.26, "H₂O, on average": 0.17}, "most_positive_proton": {"on": "O", "ωB97M-V_charge_e": 0.435, "B3LYP-D4_bond_length_Å": 0.972}, "ωB97M-V_levels_eV": {"highest filled": -8.259, "lowest empty": 0.355}, "ωB97M-V_dipole_D": 0.39, "ωB97M-V_SMD_solvation_energy_kJ_per_mol": -887.2, "B3LYP-D4_zero_point_energy_kJ_per_mol": 433.3, "symmetry_number": 4, "searched": {"relaxations by the learned potential": 264, "constitutions ranked by DFT": 4, "forms that DFT began to relax": 5}, "B3LYP-D4_harmonic_wavenumbers_cm⁻¹": "27i 43 56 72 110 122 123 125 144 156 158 161 183 187 192 351 373 383 384 387 456 509 544 557 560 568 640 677 701 708 715 728 736 1287 1591 1593 1594 1596 1598 1602 1603 3426 3524 3526 3728 3730 3731 3733 3739 3798 3800 3801 3802 3811", "B3LYP-D4_atoms_Å": "Ru 0.000 0.000 0.000; N -1.932 -0.524 0.632; H -2.082 -0.379 1.635; H -2.148 -1.510 0.455; H -2.665 0.014 0.158; O 2.022 0.551 -0.610; O 0.572 -2.061 0.126; O -0.544 2.064 -0.181; O -0.606 -0.299 -2.035; O 0.600 0.281 2.034; H 2.515 -0.163 -1.048; H 2.059 1.299 -1.229; H 0.746 -2.357 1.036; H 1.382 -2.273 -0.367; H -1.448 2.218 -0.503; H -0.490 2.552 0.658; H 0.062 -0.013 -2.681; H -0.784 -1.229 -2.254; H 1.469 0.708 2.120; H -0.005 0.831 2.560", "its_clusters_with_outer_waters": [{"hydrogen_bonds_given_to_the_outer_waters": 11, "hydrogen_bonds_taken_from_them": 4, "ωB97M-V_charge_on_them_e": 0.51, "B3LYP-D4_bonds_to_the_centre_Å": {"NH₃": [2.101], "H₂O": [2.152, 2.154, 2.155, 2.166, 2.216]}, "ωB97M-V_chemical_potential_less_that_with_no_outer_waters_kJ_per_mol": -28.4}], "the_first_cluster's_B3LYP-D4_atoms_Å": "Ru 0.000 0.000 0.000; N -1.841 -0.050 1.012; H -1.731 0.141 2.011; H -2.306 -0.960 0.944; H -2.511 0.641 0.666; O 1.977 0.069 -0.997; O 0.250 -2.116 0.319; O -0.198 2.136 -0.301; O -1.033 -0.338 -1.860; O 0.926 0.360 1.909; H 2.090 -0.583 -1.731; H 2.069 0.941 -1.444; H 0.950 -2.323 0.996; H 0.530 -2.607 -0.497; H -1.130 2.441 -0.466; H 0.048 2.583 0.546; H -0.535 -0.035 -2.659; H -1.293 -1.288 -2.027; H 1.902 0.248 1.861; H 0.758 1.288 2.195; O -2.300 -3.120 0.495; H -1.347 -2.889 0.595; H -2.410 -3.980 0.929; O 0.880 -3.459 -1.958; H 1.385 -4.286 -1.930; H 1.397 -2.830 -2.519; O -1.808 -2.873 -2.242; H -2.130 -3.062 -1.332; H -0.906 -3.262 -2.254; O 2.215 -2.631 2.088; H 2.832 -1.907 1.836; H 2.687 -3.453 1.882; O 1.572 2.440 -2.310; H 0.894 2.568 -1.602; H 2.040 3.281 -2.414; O 2.126 -1.454 -3.269; H 2.961 -1.499 -3.758; H 1.565 -0.782 -3.727; O 3.475 -0.344 1.226; H 3.141 -0.172 0.312; H 4.335 0.093 1.303; O 0.457 0.576 -3.951; H 0.866 1.372 -3.533; H 0.061 0.869 -4.785; O 0.136 2.949 2.267; H -0.843 3.067 2.388; H 0.564 3.735 2.635; O -3.571 0.720 -1.778; H -2.666 0.335 -1.878; H -3.916 0.806 -2.679; O -2.569 3.030 2.249; H -2.735 3.031 1.278; H -3.026 3.815 2.586; O -2.754 2.940 -0.527; H -2.946 3.749 -1.023; H -3.173 2.191 -1.033"}], "run_times": ["a search by a learned potential (OrbMol-v2, with a cheap continuum), with single points by B3LYP-D4 in C-PCM water in PySCF, 4 runs (3 to 23 atoms): 18 to 169 s each on 8 vCPUs (AMD EPYC, Intel Xeon).", "relaxation of the likeliest forms by B3LYP-D4 in C-PCM water, in PySCF, 3 runs (20 atoms): 365 to 1,005 s each on 8 vCPUs (AMD EPYC, Intel Xeon).", "a search by a learned potential (OrbMol-v2, with a cheap continuum), with single points and forces by B3LYP-D4 in C-PCM water in PySCF, 2 runs (20 atoms): 139 to 191 s each on 8 vCPUs (AMD EPYC).", "relaxation of the likeliest forms by B3LYP-D4 in C-PCM water, in PySCF (3 atoms): 17 s on 4 vCPUs (AMD EPYC).", "vibrations by B3LYP-D4 in C-PCM water, in PySCF, 2 runs (2 to 3 atoms): 5 to 7 s each on 4 vCPUs (AMD EPYC).", "def2-TZVPD single points in PySCF, in four functionals in SMD water, and in ωB97M-V also in C-PCM and a vacuum, 10 runs (2 to 20 atoms): 5 to 512 s each on 4 vCPUs (AMD EPYC, Intel Xeon).", "vibrations by B3LYP-D4 in C-PCM water, in PySCF, 2 runs (20 atoms): 355 to 417 s each on 16 vCPUs (AMD EPYC).", "a search of outer waters by a learned potential (OrbMol-v2, with a cheap continuum), 2 runs (56 atoms): 894 to 936 s each on 32 vCPUs (AMD EPYC).", "relaxation with outer waters by B3LYP-D4 in C-PCM water, in PySCF, 2 runs (56 atoms): 1,156 to 1,326 s each on 16 vCPUs (AMD EPYC).", "vibrations with outer waters by B3LYP-D4 in C-PCM water, in PySCF, 5 runs (56 atoms): 1,592 to 2,009 s each on 32 vCPUs (AMD EPYC, Intel Xeon).", "def2-TZVPD single points in PySCF, in three functionals in SMD water, 2 runs (56 atoms): 1,319 to 1,563 s each on 16 vCPUs (AMD EPYC).", "relaxation by B3LYP-D4 in C-PCM water, in PySCF (2 atoms): 17 s on 4 vCPUs (AMD EPYC)."]}